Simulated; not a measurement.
{"molecule": "Rh(EtCp)2", "what": "How bis(ethylcyclopentadienyl)rhodium ionises, takes up an electron and breaks into ions, in the gas", "formula": "C14H18Rh", "ligands": {"EtCp": "ethylcyclopentadienyl"}, "about": "Each species is calculated as one molecule in vacuum, in its lowest form found. Molecules are chosen to fill series, and some have never been made.", "series": ["The ions of M(EtCp)2, in the gas", "The ions of RhX2, in the gas", "Ions by the loss of EtCp from M(EtCp)2, in the gas", "Ions by the loss of X from RhX2, in the gas"], "method": {"program": "PySCF 2.15.1, with density fitting. Our own code converges most of its orbitals, by direct minimisation, moves the atoms, and does some of its sums in a faster order.", "structures": "Relaxed in ωB97X-D3(BJ) and def2-TZVP (def2-SVP on C and H past 12 atoms), with core potentials beyond Kr, and with diffuse s and p functions for an anion. Differences of its forces gave the harmonic vibrations. Hirshfeld's charges and spins rest on spherical, spin-restricted Hartree–Fock atoms in their ground configurations, with fractional fillings.", "search": "A neutral's shapes, conformers and spins were searched with the learned potential OrbMol-v2, and then with DFT. Each ion was relaxed in its likely spins, first in def2-SVP, from the neutral's structure, from forms that the potential proposed and, with up to 8 atoms, from stretched and bent ones. It's the lowest form that any start reached, even if its bonds changed. Other isomers weren't searched for, and may lie lower.", "energies": "Differences of single points on those structures, with all electrons and scalar relativity (X2C), in x2c-TZVPPall with diffuse s, p and d functions (on H, x2c-TZVPall with a diffuse s). Each electronic state is the lowest found in ωB97X-D3(BJ), and the other methods start from it. Open shells are unrestricted, and so is a singlet where that was found to lower it. The main method is ωB97M-V, whose VV10 term is added after convergence, and B2GP-PLYP is a double hybrid. Each species has the spin that is lowest in ωB97M-V, unless all three other functionals put another lower. PBE0, and r²SCAN more so, tend to spread a hole or an extra electron too widely, which makes such ions too stable. An anion counts only if it holds its electron, in ωB97M-V and at its own structure, since the energy of one that doesn't depends on the basis.", "shared_terms": "Every method's value includes the same spin–orbit shift, from two-component X2C with Boettger's screening, in a split-valence basis, with 30% exact and 70% non-collinear Slater exchange, whose spin part is scaled where a transition metal's spin would otherwise change. In tests that scaling itself lowered a state by up to 0.14 eV (2% of an ionisation energy), and which states had it isn't recorded. The shift can also miss much of a degenerate level's lowering, which matters most in small radicals of heavy metals. Adiabatic values and thresholds are for 0 K, with the same unscaled zero-point energies. Vertical ones have none. An affinity is positive where the anion lies below the neutral.", "neutrals_whose_search_was_refined_in_PBE0-D3(BJ)_in_dft": ["Rh(EtCp)", "EtCp"]}, "checks_against_measurements": ["On 24 measured vertical ionisation energies of transition metals' compounds (d⁰ and d¹⁰ halides and oxides, metallocenes and two carbonyls), ωB97M-V is off by a mean of 0.22 eV (2.3%), which passes the limit of 5% that was set beforehand, as do its trends. It had no case like this one, so this counts as unchecked.", "On 23 measured adiabatic ionisation energies of transition metals' compounds (small oxides, carbonyls, Cp compounds and three monofluorides), ωB97M-V is off by a mean of 0.22 eV (2.9%), which passes the limit of 5% that was set beforehand, as do its trends. It had no case like this one, so this counts as unchecked.", "On 36 measured adiabatic electron affinities of transition metals' compounds (mostly oxides and carbonyls, with only two halides), ωB97M-V is off by a mean of 0.20 eV (9.8%), which passes the limit of 12% that was set beforehand, as do its trends. It had no case like this one, so this counts as unchecked.", "On 14 measured vertical detachment energies (two thirds of them of metal halides' closed-shell anions), ωB97M-V is off by a mean of 0.13 eV (2.7%), but that is too few to judge. It gave no value for 1 more. Its mean signed error is -2.0%, and its largest is 0.22 eV. Its differences between related molecules are 17% off, and 5 of the 5 that are clearly not zero have the right sign. The other methods' mean errors are PBE0-D3(BJ) 11.1% on 14, r²SCAN-D4 15.0% on 14, B2GP-PLYP-D3(BJ) 5.4% on 14, CCSD(T) 1.2% on 14.", "On 16 measured thresholds of dissociative ionisation (of halomethanes, three hydrides and three carbonyls), ωB97M-V is off by a mean of 0.25 eV (2.1%), which passes the limit of 3% that was set beforehand, as do its trends. It had no case like this one, so this counts as unchecked.", "Vertical affinities and the other thresholds have no check of their own."], "check_of_the_search": "120 of these molecules, of up to 25 atoms, were drawn at random and calculated again from other starts, with twice the search. Of 63 main-group ones, 59 kept their ionisation energies and adiabatic affinity within 0.05 eV (about 0.5% of an ionisation energy), and in 1 a value changed by over 0.2 eV or only one search found the ion. Of 57 with a transition metal, 54 kept their ionisation energies and adiabatic affinity within 0.05 eV (about 0.5% of an ionisation energy), and in none a value changed by over 0.2 eV or only one search found the ion.", "check_in_a_second_code": "Psi4 1.11 repeated ωB97M-V's single points for 56 small molecules drawn at random, from its own first guess and with no search for the electronic state. Of 99 adiabatic ionisation energies and affinities, 88 agree within 0.02 eV (about 0.2% of an ionisation energy, or 1% of an affinity), and 9 differ by over 0.1 eV. In 8 of those Psi4's total energies are the higher, as they would be if it stopped in a higher state. The median difference is 0.3 meV. ", "doubts": ["Some of these results are doubtful; see the notes after them."], "ionisation": {"vertical_ionisation_energy": {"eV": {"ωB97M-V": 4.81, "PBE0-D3(BJ)": 4.72, "r²SCAN-D4": 4.66, "B2GP-PLYP-D3(BJ)": 4.44}, "agreement": "They agree on its sign, and span 0.37 eV (8% of ωB97M-V's).", "of_which_eV": {"spin–orbit": 0.0}}, "adiabatic_ionisation_energy": {"eV": {"ωB97M-V": 4.6, "PBE0-D3(BJ)": 4.48, "r²SCAN-D4": 4.49, "B2GP-PLYP-D3(BJ)": 4.24}, "agreement": "They agree on its sign, and span 0.36 eV (8% of ωB97M-V's).", "of_which_eV": {"zero-point": 0.14, "spin–orbit": 0.0}}, "the_ion's_relaxation_from_the_neutral's_structure_in_ωB97M-V_eV": -0.36, "the_orbital_that_is_emptied_in_ωB97M-V": {"percent_on": {"C 2p": 52, "Rh 4d": 47}, "rms_radius_Å": 2.0, "without_that_electron_it_is_a": "singlet"}}, "attachment": {"adiabatic_electron_affinity": {"eV": {"ωB97M-V": 0.28, "PBE0-D3(BJ)": 0.17, "r²SCAN-D4": 0.23, "B2GP-PLYP-D3(BJ)": -0.01}, "agreement": "They leave its sign open, as one is within 0.05 eV of zero, and span 0.29 eV (104% of ωB97M-V's).", "of_which_eV": {"zero-point": 0.13, "spin–orbit": 0.0}}, "anion's_vertical_detachment_energy": {"eV": {"ωB97M-V": 0.97, "PBE0-D3(BJ)": 0.88, "r²SCAN-D4": 0.84, "B2GP-PLYP-D3(BJ)": 0.77}, "agreement": "They agree on its sign, and span 0.20 eV (21% of ωB97M-V's).", "of_which_eV": {"spin–orbit": -0.03}}, "the_extra_electron's_orbital_in_the_relaxed_anion_in_ωB97M-V": {"percent_on": {"Rh 4d": 52, "C 2p": 47}, "rms_radius_Å": 2.1, "without_that_electron_it_is_a": "doublet"}, "notes": ["At the neutral's structure, Rh(EtCp)2⁻ isn't bound in these calculations, so no vertical affinity is given."]}, "breaking": {"a_threshold_is": "The least energy that an electron has to bring, for two parts at rest in their lowest forms. An ion can appear later than that, since no barrier or rate of breaking is calculated, and attachment happens only at the molecule's resonances, which aren't calculated either. A negative threshold means that the step gives out energy. To break a bond into neutrals or an ion pair, an electron usually has to excite the molecule first, which can take several eV more than the energy given. Only the breaks that are listed were calculated, and another, such as one within a ligand or the loss of H2 or HX, may need less.", "breaks": [{"parts": [{"species": "Rh(EtCp)", "name": "(ethylcyclopentadienyl)rhodium", "spins": {"Rh(EtCp)": "triplet", "Rh(EtCp)⁺": "doublet", "Rh(EtCp)⁻": "quartet"}, "in_ωB97M-V_eV": {"adiabatic ionisation energy": 6.28, "adiabatic electron affinity": 0.52}}, {"species": "EtCp", "name": "ethylcyclopentadienyl radical", "spins": {"EtCp": "doublet", "EtCp⁺": "triplet", "EtCp⁻": "singlet"}, "in_ωB97M-V_eV": {"adiabatic ionisation energy": 7.92, "adiabatic electron affinity": 1.67}}], "thresholds": [{"bond dissociation energy at 0 K": "Rh(EtCp)2 → Rh(EtCp) + EtCp", "eV": {"ωB97M-V": 3.78, "PBE0-D3(BJ)": 3.78, "r²SCAN-D4": 3.87, "B2GP-PLYP-D3(BJ)": 4.26}, "agreement": "They agree on its sign, and span 0.48 eV (13% of ωB97M-V's).", "of_which_eV": {"zero-point": -0.12, "spin–orbit": -0.01}}, {"dissociative ionisation": "e⁻ + Rh(EtCp)2 → Rh(EtCp)⁺ + EtCp + 2 e⁻", "eV": {"ωB97M-V": 10.06, "PBE0-D3(BJ)": 10.02, "r²SCAN-D4": 10.04, "B2GP-PLYP-D3(BJ)": 10.39}, "agreement": "They agree on its sign, and span 0.37 eV (4% of ωB97M-V's).", "of_which_eV": {"zero-point": -0.1, "spin–orbit": -0.01}, "dissociation_energy_of_Rh(EtCp)2⁺_into_these_in_ωB97M-V_eV": 5.46}, {"dissociative ionisation": "e⁻ + Rh(EtCp)2 → Rh(EtCp) + EtCp⁺ + 2 e⁻", "eV": {"ωB97M-V": 11.7, "PBE0-D3(BJ)": 11.6, "r²SCAN-D4": 11.63, "B2GP-PLYP-D3(BJ)": 12.06}, "agreement": "They agree on its sign, and span 0.46 eV (4% of ωB97M-V's).", "of_which_eV": {"zero-point": -0.09, "spin–orbit": -0.01}, "dissociation_energy_of_Rh(EtCp)2⁺_into_these_in_ωB97M-V_eV": 7.1}, {"dissociative attachment": "e⁻ + Rh(EtCp)2 → Rh(EtCp)⁻ + EtCp", "eV": {"ωB97M-V": 3.26, "PBE0-D3(BJ)": 3.14, "r²SCAN-D4": 3.09, "B2GP-PLYP-D3(BJ)": 3.63}, "agreement": "They agree on its sign, and span 0.54 eV (17% of ωB97M-V's).", "of_which_eV": {"zero-point": -0.15, "spin–orbit": -0.01}, "dissociation_energy_of_Rh(EtCp)2⁻_into_these_in_ωB97M-V_eV": 3.54}, {"dissociative attachment": "e⁻ + Rh(EtCp)2 → Rh(EtCp) + EtCp⁻", "eV": {"ωB97M-V": 2.11, "PBE0-D3(BJ)": 2.17, "r²SCAN-D4": 2.3, "B2GP-PLYP-D3(BJ)": 2.53}, "agreement": "They agree on its sign, and span 0.42 eV (20% of ωB97M-V's).", "of_which_eV": {"zero-point": -0.14, "spin–orbit": -0.01}, "dissociation_energy_of_Rh(EtCp)2⁻_into_these_in_ωB97M-V_eV": 2.39}, {"ion pair": "e⁻ + Rh(EtCp)2 → Rh(EtCp)⁺ + EtCp⁻ + e⁻", "eV": {"ωB97M-V": 8.39, "PBE0-D3(BJ)": 8.41, "r²SCAN-D4": 8.47, "B2GP-PLYP-D3(BJ)": 8.66}, "agreement": "They agree on its sign, and span 0.27 eV (3% of ωB97M-V's).", "of_which_eV": {"zero-point": -0.13, "spin–orbit": -0.01}}]}], "notes": ["In ωB97M-V the lowest dissociative ionisation here is e⁻ + Rh(EtCp)2 → Rh(EtCp)⁺ + EtCp + 2 e⁻, at 10.06 eV. It's the lowest in the other methods too.", "In ωB97M-V the lowest dissociative attachment here is e⁻ + Rh(EtCp)2 → Rh(EtCp) + EtCp⁻, at 2.11 eV. It's the lowest in the other methods too."]}, "structures": [{"species": "Rh(EtCp)2", "spin": "doublet", "⟨S²⟩_in_ωB97M-V": 0.76, "spins_relaxed": ["doublet", "quartet"], "starts_relaxed": {"by the learned potential": 54, "by DFT": 4}, "in_ωB97X-D3(BJ)": {"parts": [{"part": "Rh", "count": 1, "Hirshfeld_charge_e": 0.31, "Hirshfeld_spin": 0.63}, {"part": "EtCp", "count": 2, "distances_Å": {"Rh–C": [2.217, 2.225, 2.264, 2.266, 2.294]}, "Hirshfeld_charge_e": -0.15, "Hirshfeld_spin": 0.18}], "angles_degrees": {"EtCp–Rh–EtCp": [179]}, "zero_point_energy_eV": 7.659, "atoms_Å": "Rh 0.000 0.000 0.000; C -0.846 1.025 -1.869; C -1.672 -0.065 -1.455; C -3.131 -0.004 -1.083; C -3.559 1.323 -0.461; C -0.913 -1.285 -1.628; C 0.393 -0.936 -2.024; C 0.452 0.503 -2.120; H -1.127 2.077 -1.882; H -3.350 -0.832 -0.389; H -3.733 -0.200 -1.988; H -4.616 1.293 -0.154; H -2.946 1.555 0.424; H -3.444 2.156 -1.173; H -1.288 -2.291 -1.446; H 1.221 -1.621 -2.206; H 1.325 1.080 -2.422; C -0.272 1.090 1.975; C -0.603 -0.310 2.108; C -1.944 -0.842 2.542; C -2.211 -2.284 2.114; C 0.603 -1.063 1.939; C 1.615 -0.157 1.529; C 1.081 1.183 1.592; H -0.969 1.918 2.101; H -2.014 -0.765 3.642; H -2.729 -0.180 2.142; H -3.225 -2.601 2.404; H -2.112 -2.390 1.022; H -1.499 -2.981 2.582; H 0.701 -2.146 2.006; H 2.645 -0.415 1.284; H 1.632 2.098 1.376"}}, {"species": "Rh(EtCp)2⁺", "spin": "singlet", "spins_relaxed": ["singlet", "triplet"], "starts_relaxed": {"by the learned potential": 40, "by DFT": 4}, "in_ωB97X-D3(BJ)": {"parts": [{"part": "Rh", "count": 1, "Hirshfeld_charge_e": 0.45}, {"part": "EtCp", "count": 2, "distances_Å": {"Rh–C": [2.162, 2.162, 2.166, 2.166, 2.181]}, "Hirshfeld_charge_e": 0.28}], "angles_degrees": {"EtCp–Rh–EtCp": [179]}, "zero_point_energy_eV": 7.797, "atoms_Å": "Rh 0.000 0.000 0.000; C -0.814 1.039 -1.713; C -1.671 -0.071 -1.399; C -3.132 -0.018 -1.052; C -3.596 1.313 -0.466; C -0.876 -1.259 -1.524; C 0.447 -0.887 -1.924; C 0.484 0.537 -2.042; H -1.102 2.089 -1.698; H -3.360 -0.848 -0.365; H -3.693 -0.232 -1.978; H -4.661 1.265 -0.200; H -3.030 1.570 0.443; H -3.476 2.138 -1.185; H -1.226 -2.276 -1.345; H 1.279 -1.568 -2.098; H 1.351 1.135 -2.321; C -0.291 1.061 1.861; C -0.628 -0.319 2.064; C -1.957 -0.846 2.525; C -2.227 -2.301 2.150; C 0.558 -1.082 1.787; C 1.612 -0.180 1.436; C 1.085 1.148 1.481; H -0.973 1.903 1.983; H -1.987 -0.734 3.623; H -2.750 -0.189 2.136; H -3.230 -2.604 2.483; H -2.172 -2.451 1.060; H -1.506 -2.984 2.624; H 0.642 -2.167 1.832; H 2.631 -0.458 1.171; H 1.633 2.064 1.258"}}, {"species": "Rh(EtCp)2⁻", "spin": "triplet", "⟨S²⟩_in_ωB97M-V": 2.01, "spins_relaxed": ["singlet", "triplet"], "electronic_energies_of_other_low_spins_over_this_one_eV": {"singlet": {"ωB97M-V": 0.17, "PBE0-D3(BJ)": 0.05, "r²SCAN-D4": 0.02, "B2GP-PLYP-D3(BJ)": -0.27}}, "starts_relaxed": {"by the learned potential": 60, "by DFT": 6}, "in_ωB97X-D3(BJ)": {"parts": [{"part": "Rh", "count": 1, "Hirshfeld_charge_e": 0.28, "Hirshfeld_spin": 1.45}, {"part": "EtCp", "count": 1, "distances_Å": {"Rh–C": [2.294, 2.357, 2.417, 2.533, 2.57]}, "Hirshfeld_charge_e": -0.64, "Hirshfeld_spin": 0.28}, {"part": "EtCp", "count": 1, "distances_Å": {"Rh–C": [2.29, 2.372, 2.404, 2.551, 2.571]}, "Hirshfeld_charge_e": -0.64, "Hirshfeld_spin": 0.28}], "angles_degrees": {"EtCp–Rh–EtCp": [180]}, "zero_point_energy_eV": 7.533, "atoms_Å": "Rh 0.000 0.000 0.000; C 0.427 -0.794 -2.178; C 0.236 0.626 -2.194; C 1.253 1.675 -2.570; C 2.655 1.410 -2.017; C -1.152 0.865 -1.941; C -1.808 -0.390 -1.784; C -0.835 -1.414 -1.929; H 1.364 -1.317 -2.373; H 0.896 2.651 -2.199; H 1.309 1.766 -3.673; H 3.359 2.211 -2.304; H 2.619 1.336 -0.919; H 3.058 0.457 -2.398; H -1.623 1.849 -1.897; H -2.863 -0.534 -1.541; H -1.009 -2.487 -1.825; C -0.129 1.176 2.093; C -0.505 -0.198 2.225; C -1.866 -0.701 2.638; C -2.277 -2.013 1.967; C 0.686 -0.977 2.049; C 1.777 -0.085 1.828; C 1.275 1.242 1.855; H -0.808 2.026 2.189; H -1.902 -0.829 3.738; H -2.610 0.078 2.396; H -3.285 -2.332 2.287; H -2.266 -1.895 0.872; H -1.574 -2.824 2.217; H 0.756 -2.064 2.121; H 2.809 -0.379 1.625; H 1.850 2.153 1.672"}}], "notes_on_the_results": {"doubts": ["The methods disagree on the spin of Rh(EtCp)2⁻: the singlet is lower in B2GP-PLYP-D3(BJ), by up to 0.27 eV. The relaxed Rh(EtCp)2⁻ is taken as the triplet in every method.", "The methods disagree on the spin of EtCp⁺: the singlet is lower in ωB97M-V, by up to 0.08 eV. The relaxed EtCp⁺ is taken as the triplet in every method."]}, "run_times": ["search over shapes, conformers and spins, with the learned potential OrbMol-v2 (33 atoms): 368 s on 4 vCPUs (AMD EPYC).", "ωB97X-D3(BJ) relaxations of a neutral species, with its vibrations, and its single points in four functionals and with spin–orbit coupling, and its ions at that structure, its Hartree–Fock orbitals and its dipole in small fields, in PySCF (33 atoms): 6,821 s on 16 vCPUs (AMD EPYC).", "search over the ions' shapes, conformers and spins, with the learned potential OrbMol-v2, 3 runs (16 to 33 atoms): 62 to 711 s each on 4 vCPUs (AMD EPYC).", "ωB97X-D3(BJ) relaxations of a cation, with its vibrations, and its single points in four functionals and with spin–orbit coupling, in PySCF (33 atoms): 4,607 s on 16 vCPUs (AMD EPYC).", "ωB97X-D3(BJ) relaxations of an anion, with its vibrations, and its single points in four functionals and with spin–orbit coupling, in PySCF (33 atoms): 8,698 s on 16 vCPUs (AMD EPYC).", "ωB97X-D3(BJ) relaxations of a neutral species, with its vibrations, and its single points in four functionals and with spin–orbit coupling, and its ions at that structure, its Hartree–Fock orbitals and its dipole in small fields, in PySCF, 2 runs (16 to 17 atoms): 939 to 2,021 s each on 8 vCPUs (AMD EPYC).", "ωB97X-D3(BJ) relaxations of a cation, with its vibrations, and its single points in four functionals and with spin–orbit coupling, in PySCF, 2 runs (16 to 17 atoms): 622 to 876 s each on 8 vCPUs (AMD EPYC).", "ωB97X-D3(BJ) relaxations of an anion, with its vibrations, and its single points in four functionals and with spin–orbit coupling, in PySCF, 2 runs (16 to 17 atoms): 391 to 2,226 s each on 8 vCPUs (AMD EPYC, Intel Xeon)."]}